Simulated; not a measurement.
{"formula": "NdAuGe", "space_group": "P6_3mc", "property": "shifts of the vibrations at Γ with pressure", "method": {"name": "harmonic modes at Γ, from force constants by perturbation theory in r²SCAN, in cells with 2% less and more volume, with the shape and atoms relaxed", "program": "Our DFT code, with our own scripts for the modes and their slopes", "known_error": "In our only test on a metal, Sb, the slope was nearly twice the measured one, while in 14 insulators without moments, half of 62 measured slopes, all under 10 cm⁻¹ per GPa, were met within 0.4."}, "notes": ["A Grüneisen parameter is −d ln ν/d ln V, and a slope is that times the frequency over the bulk modulus, both at zero pressure and 0 K.", "In our tests, two codes' Grüneisen parameters differed by up to 0.15 for lines above 170 cm⁻¹, and mostly by up to 0.4 for those from 90 to 150, and none under 90 was compared. For a line near 90 cm⁻¹ that pressure softens fast, they were −5.9 and −4.4.", "In our tests on 20 non-magnetic metals in r²SCAN, 1.5 times the k-points along each axis changed the highest line's Grüneisen parameter by 3% or less in 18, and by 10 and 14% in the other two.", "The k-points can move a metal's low modes far: in our tests a denser mesh raised one by half in one metal, and made a large imaginary one real in another.", "Our tests of these vibrations against measurement had no crystal with a partly filled 4f shell in the core.", "The values leave out spin–orbit coupling.", "The remaining notes are on the crystal's structure and ground state.", "Nd is calculated as trivalent, with its 4f electrons held in the core, so their moment and levels are left out. Its PAW file is pslibrary's, regenerated with an added f projector that was set by agreement with VASP.", "The ground state's values with spin–orbit coupling are our DFT code's without it, plus the changes that VASP finds in r²SCAN, since our DFT code can't add it with our PAW files that hold 4f electrons in the core."], "caution": "Some of these results are doubtful; see the notes after them.", "values": {"highest_mode_slope_cm-1_per_GPa": 3.2, "highest_mode_gruneisen_parameter": 1.46, "least_gruneisen_parameter_of_modes_from_50_cm-1": 1.12, "modes": [{"frequency_cm-1": 66, "symmetry": "B1", "allowed_in": "neither Raman nor infrared", "gruneisen_parameter": 1.6, "slope_cm-1_per_GPa": 1.2, "kinetic_energy_and_motion": "Au 99%"}, {"frequency_cm-1": 68, "symmetry": "E2", "allowed_in": "Raman", "gruneisen_parameter": 2.7, "slope_cm-1_per_GPa": 2.2, "kinetic_energy_and_motion": "Au 81%, Ge 18%"}, {"frequency_cm-1": 74, "symmetry": "A1", "allowed_in": "Raman and infrared", "gruneisen_parameter": 2.8, "slope_cm-1_per_GPa": 2.4, "kinetic_energy_and_motion": "Au 49%, Ge 35%, Nd 16%"}, {"frequency_cm-1": 88, "symmetry": "E2", "allowed_in": "Raman", "gruneisen_parameter": 2.5, "slope_cm-1_per_GPa": 2.6, "kinetic_energy_and_motion": "Nd 99%"}, {"frequency_cm-1": 103, "symmetry": "E1", "allowed_in": "Raman and infrared", "gruneisen_parameter": 2.8, "slope_cm-1_per_GPa": 3.3, "kinetic_energy_and_motion": "Nd 62%, Au 36%"}, {"frequency_cm-1": 111, "symmetry": "A1", "allowed_in": "Raman and infrared", "gruneisen_parameter": 2.8, "slope_cm-1_per_GPa": 3.6, "kinetic_energy_and_motion": "Nd 49%, Ge 48%"}, {"frequency_cm-1": 123, "symmetry": "B1", "allowed_in": "neither Raman nor infrared", "gruneisen_parameter": 1.8, "slope_cm-1_per_GPa": 2.6, "kinetic_energy_and_motion": "Ge 99%"}, {"frequency_cm-1": 147, "symmetry": "B1", "allowed_in": "neither Raman nor infrared", "gruneisen_parameter": 2.3, "slope_cm-1_per_GPa": 3.9, "kinetic_energy_and_motion": "Nd 99%"}, {"frequency_cm-1": 190, "symmetry": "E2", "allowed_in": "Raman", "gruneisen_parameter": 1.12, "slope_cm-1_per_GPa": 2.5, "kinetic_energy_and_motion": "Ge 80%, Au 18%; stretches Au–Ge"}, {"frequency_cm-1": 191, "symmetry": "E1", "allowed_in": "Raman and infrared", "gruneisen_parameter": 1.46, "slope_cm-1_per_GPa": 3.2, "kinetic_energy_and_motion": "Ge 81%, Au 16%; stretches Au–Ge"}], "bulk_modulus_GPa": 86, "percent_change_of_axes_for_1_percent_of_volume": {"a": 0.15, "c": 0.7}}, "structure": {"cell": {"a": 4.44, "c": 7.988}, "sites": [["Nd", "2a", 0, 0, 0], ["Au", "2b", "1/3", "2/3", 0.2336], ["Ge", "2b", "1/3", "2/3", 0.7769]], "relaxed_in": "r²SCAN", "starting_structure": "a calculated one from the Materials Project"}, "ground_state": {"method": "r²SCAN", "program": "our DFT code", "energy_above_hull_meV_per_atom": 0, "magnetic_order_without_4f_moments": "none"}, "notes_on_the_results": {"notes": ["If it's really a metal, free electrons largely hide the infrared lines.", "A separate calculation of its harmonic spectrum, by frozen waves, found no imaginary mode at its own wavevectors.", "The remaining notes are on the crystal's structure and ground state.", "Learned potentials relaxed some other structures of this formula and put them higher, and DFT didn't calculate them, so one may still be lower."]}, "run_times": {"this_property": ["Our DFT code, r²SCAN relaxation in a fixed cell, 7 runs (6 atoms, 847 k-points): from 9 s (2 steps) to 21 s (3 steps) on 16 vCPUs, summing to 2.0 min.", "Our DFT code, r²SCAN DFPT Γ-point phonons with their ground state, 3 runs (6 atoms, 847 k-points): 3.9 to 4.7 min each on 16 vCPUs (Intel Xeon), summing to 13 min.", "Together these used 4.1 vCPU-hours."]}}